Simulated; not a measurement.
{"formula": "YbGa4", "space_group": "I4/mmm", "property": "electric field gradients and quadrupole couplings", "method": {"name": "r²SCAN", "program": "dft", "known_error": "In our tests on 74 crystals, 83 quadrupole couplings of various elements lay typically 10% from the measured ones, and within 25% four times in five, though small ones can be far off."}, "notes": ["The gradients are for atoms at rest. Vzz is the tensor's principal value of largest size. A coupling is the size of eQVzz/h, for the isotope's tabulated quadrupole moment Q (Stone, IAEA, INDC(NDS)-0833, 2021). A site's number counts its element's sites in the structure's order.", "Spin–orbit coupling is left out, which can move the gradients at and beside Yb. In our tests it moved some heavy elements' by next to nothing, and Bi's in Bi₂Se₃ by over half.", "The remaining notes are on the crystal's structure and ground state.", "r²SCAN binds trivalent Yb too weakly, by about 0.6 eV for each Yb atom beyond its usual error, and divalent YbCl₂ by 0.4, in our tests against measurement. It also puts Yb's filled 4f levels too high, which narrows the gap of a compound of divalent Yb or closes it."], "structure": {"cell": {"a": 4.287, "c": 10.53}, "sites": [["Yb", "2a", 0, 0, 0], ["Ga", "4d", 0, 0.5, 0.25], ["Ga", "4e", 0, 0, 0.3852]], "relaxed_in": "r²SCAN", "starting_structure": "a calculated one from the Materials Project"}, "values": {"sites": {"Yb": {"Vzz_1e21_V_per_m2": null}, "Ga1": {"Vzz_1e21_V_per_m2": -5.64, "asymmetry": 0.0, "Vzz_axis": "along c", "isotope": "69Ga", "quadrupole_coupling_size_MHz": 23.3, "highest_NQR_line_MHz": 11.7}, "Ga2": {"Vzz_1e21_V_per_m2": -2.07, "asymmetry": 0.0, "Vzz_axis": "along c (towards a neighbouring Ga)", "isotope": "69Ga", "quadrupole_coupling_size_MHz": 8.58, "highest_NQR_line_MHz": 4.29}}}, "ground_state": {"method": "r²SCAN", "program": "dft", "energy_above_hull_meV_per_atom": 0, "magnetic_order": "none"}, "notes_on_the_results": {"notes": ["In 10²¹ V/m², Vzz comes out as +2.66 (asymmetry 0.00) at Yb. That isn't given as a value, since the f shell may be partly filled, and this calculation can't be relied on for which of its orbitals are filled.", "By Löwdin's projections, Ga1's p orbital along the axis of Vzz holds 0.78 electrons, and the two across it 0.62 each on average; Ga2's p orbital along the axis of Vzz holds 0.75 electrons, and the two across it 0.75 each on average. These counts move charge from anions to cations, so they compare only between sites with like neighbours, and to about 0.03 electron. In our tests an imbalance of under 0.2 electron followed the gradient poorly.", "The remaining notes are on the crystal's structure and ground state.", "Spin–orbit coupling takes the ground state's density of states at the Fermi level from 0.26 to 0.41 per eV per atom."]}, "run_times": {"this_property": ["r²SCAN single point with electric field gradients, 2 runs (5 atoms): 19 s (1,944 k-points) and 39 s (4,000 k-points) on 4 vCPUs (AMD EPYC).", "r²SCAN single point (5 atoms, 864 k-points): 18 s on 4 vCPUs (AMD EPYC).", "Together these used 5.1 vCPU-minutes."]}}